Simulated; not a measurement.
{"material": "amorphous Ge₂₄Sb₁₉Se₄₄S₁₃", "family": "infrared chalcogenide glasses", "design": {"base": "Se", "second": "Ge", "second_percent": 24, "third": "S", "third_percent": 13, "fourth": "Sb", "fourth_percent": 19}, "nominal_atomic_percent": {"Ge": 24.0, "S": 13.0, "Sb": 19.0, "Se": 44.0}, "method": "One cell of this glass, which learned potentials quenched from the melt and DFT then relaxed. One cell's values scatter about the glass's. The melts were cooled under a load, which was chosen to bring six trial glasses near their measured densities. So fast a quench leaves more disorder than a real glass has, and the composition may really crystallise or unmix. VASP then calculated the cells in r²SCAN+rVV10 at one k-point, without spin. A learned potential proposes how the ions follow a strain or a field, and directions in which it slides are pinned. That can leave one cell's modulus a fifth too high. The moduli are Voigt's averages, an upper bound. Neighbours are counted within 0.4 Å of the sum of their covalent radii but not across four-membered rings, and their means are over the atoms. The mean bond length averages each kind of bond's median. The formation energy is from the elements' crystals and molecules, with no correction. The electrons' responses are plain r²SCAN's. The spectrum is of independent electrons on a finer mesh, with the empty bands raised by HSE06's shift. Tauc's line is fitted where α is 100,000 to 400,000 per cm. The index is at 1550 nm, from that spectrum alone. The index leaves out the defects' absorption, below the Tauc gap or under 0.25 eV in r²SCAN. A nearly gapless cell's index can be a fifth from the others'.", "check_against_measurements": {"summary": "Against measurements on chalcogenide films and glasses, this method's mean error, and its root-mean-square error in a change, were: density 3% low and 4% (32 cases, and 1 with no value); Young's modulus 14% low and 20% (32 cases); index 7% high and 11% (18 cases); dielectric constant κ 4% high and 24% (8 cases, and 2 with no value); Tauc gap 22% low and 29% (27 cases). Over amorphous materials of all sorts, they were 1% high and 2% for 50 bond lengths, and 1% high and 13% for 53 coordination numbers. Between like materials the Tauc gap did no better than predicting no change. There were too few cases to judge dielectric constant κ. No formation energy or thermal conductivity was compared.", "properties": {"density": {"bar": "met", "least_change_taken_as_resolved": "10%"}, "Young's modulus": {"bar": "missed, with an error in a change of 20%, against a bar of 13% and 44% for predicting no change", "least_change_taken_as_resolved": "22%"}, "refractive index": {"bar": "missed, with an error in a change of 11%, against a bar of 3.5% and 22% for predicting no change", "least_change_taken_as_resolved": "13%"}, "mean bond length": {"bar": "missed, with an error in a change of 2.7% among films, against a bar of 2% and 22% for predicting no change", "least_change_taken_as_resolved": "4%"}, "mean coordination number": {"bar": "missed, with an error in a change of 13% (15% among films), against a bar of 10% and 69% for predicting no change", "least_change_taken_as_resolved": "17%"}}, "failed": {"Tauc gap, between like materials": "an error in a change of 29%, against a bar of 9% and 24% for predicting no change"}}, "atoms_in_the_cell": {"Ge": 25, "S": 13, "Sb": 20, "Se": 45}, "density_g_per_cm3": 4.51, "youngs_modulus_gpa": 23.048, "mean_coordination": 2.699, "mean_bond_length_angstrom": 2.477, "formation_energy_ev_per_atom": -0.165, "static_dielectric_constant": 14.503, "refractive_index": 2.994, "tauc_gap_ev": 1.223, "bulk_modulus_gpa": 15.662, "shear_modulus_gpa": 9.185, "electronic_dielectric_constant": 8.761, "hse06_gap_between_levels_at_gamma_ev": 0.924, "failures": [], "structure_from_the_learned_potential": {"cubic_cell_side_angstrom": 14.428, "positions_angstrom": {"Ge": [[10.923, 11.009, 10.632], [11.194, 8.621, 7.998], [11.453, 4.225, 5.183], [12.785, 8.427, 4.564], [1.625, 2.349, 11.965], [0.896, 10.919, 3.862], [4.5, 7.265, 9.701], [2.782, 3.907, 4.935], [3.439, 3.071, 10.36], [8.372, 0.124, 2.492], [5.283, 6.093, 3.043], [13.063, 13.543, 12.281], [2.456, 9.638, 0.903], [10.542, 2.234, 2.458], [8.27, 0.708, 7.755], [2.786, 4.618, 8.47], [6.662, 4.513, 11.075], [8.955, 3.617, 8.216], [0.813, 8.033, 9.05], [0.749, 0.651, 9.178], [8.956, 11.479, 2.943], [6.561, 5.275, 0.078], [4.395, 12.686, 0.555], [4.633, 11.81, 3.05], [6.114, 12.809, 13.078]], "S": [[12.821, 7.708, 6.736], [12.262, 11.434, 12.43], [9.452, 12.658, 10.503], [7.362, 5.421, 2.211], [9.669, 3.353, 4.162], [2.721, 2.984, 6.916], [9.6, 13.676, 6.7], [3.483, 0.333, 0.263], [3.938, 9.645, 2.523], [8.72, 1.889, 1.185], [4.26, 6.189, 7.776], [7.647, 2.623, 6.729], [7.841, 12.773, 1.351]], "Sb": [[2.152, 14.18, 12.482], [7.801, 12.539, 5.455], [11.396, 5.112, 0.261], [4.241, 3.942, 14.27], [14.343, 4.511, 3.255], [7.906, 6.559, 5.61], [6.634, 11.623, 8.692], [14.4, 5.656, 12.651], [8.869, 9.071, 6.711], [2.636, 13.902, 6.32], [9.278, 7.47, 3.142], [8.544, 8.709, 0.194], [9.623, 13.267, 12.895], [5.28, 9.591, 12.002], [0.495, 10.149, 7.291], [2.71, 11.78, 8.256], [2.95, 5.837, 1.531], [11.388, 7.178, 10.184], [12.595, 12.708, 2.28], [4.416, 2.118, 2.131]], "Se": [[2.719, 8.606, 10.49], [7.516, 10.732, 12.989], [10.911, 10.937, 1.526], [9.555, 1.703, 9.494], [0.094, 13.108, 10.403], [12.437, 2.844, 1.241], [13.399, 2.912, 5.118], [12.035, 4.545, 12.267], [13.634, 8.352, 10.853], [5.03, 12.069, 10.89], [1.566, 5.896, 4.846], [2.943, 11.237, 13.661], [5.652, 7.652, 4.801], [0.888, 3.499, 13.917], [11.838, 10.922, 8.469], [10.733, 14.41, 3.441], [10.807, 4.925, 7.372], [9.881, 8.967, 11.317], [2.32, 12.842, 3.696], [0.643, 5.627, 8.829], [4.604, 5.697, 11.526], [4.786, 10.618, 7.188], [3.116, 0.78, 9.347], [1.997, 2.309, 3.292], [10.457, 9.455, 4.626], [6.522, 8.483, 9.919], [13.467, 6.652, 0.46], [6.242, 7.663, 14.134], [7.448, 0.282, 12.66], [11.992, 6.054, 3.68], [14.247, 2.492, 10.334], [0.246, 10.036, 1.744], [0.163, 0.09, 6.947], [6.892, 0.288, 4.302], [7.523, 9.528, 2.521], [8.205, 4.545, 12.922], [1.785, 9.228, 5.233], [11.364, 0.739, 12.386], [7.962, 5.496, 9.31], [6.137, 14.123, 8.036], [5.762, 2.407, 10.53], [0.1, 13.96, 14.072], [5.1, 3.991, 4.291], [13.25, 11.796, 4.687], [2.613, 7.605, 14.079]]}}, "structure_relaxed_by_dft": {"cubic_cell_side_angstrom": 14.466, "positions_angstrom": {"Ge": [[10.675, 11.076, 10.453], [11.169, 8.707, 7.836], [11.399, 4.181, 5.297], [12.85, 8.329, 4.462], [1.475, 2.324, 11.937], [0.931, 10.963, 3.978], [4.41, 7.281, 9.843], [2.845, 3.925, 4.893], [3.318, 2.998, 10.337], [8.433, 14.403, 2.679], [5.448, 5.961, 3.047], [12.843, 13.517, 12.143], [2.709, 9.72, 1.079], [10.684, 2.088, 2.558], [8.295, 1.059, 8.077], [2.645, 4.582, 8.503], [6.657, 4.455, 11.116], [8.866, 3.99, 8.383], [0.827, 7.946, 9.12], [0.624, 0.565, 9.138], [8.901, 11.208, 2.912], [6.691, 5.329, 14.362], [4.239, 12.915, 0.488], [4.655, 12.273, 3.006], [5.955, 12.958, 13.131]], "S": [[12.962, 7.934, 6.736], [12.037, 11.404, 12.246], [9.115, 12.631, 10.482], [7.474, 5.447, 2.04], [9.692, 3.233, 4.211], [2.776, 2.992, 6.921], [10.045, 14.415, 7.326], [3.121, 0.407, 0.145], [4.202, 10.008, 2.667], [8.825, 1.707, 1.371], [4.067, 6.226, 7.908], [7.673, 2.878, 6.888], [7.712, 12.752, 1.442]], "Sb": [[1.947, 14.163, 12.549], [8.994, 12.747, 5.859], [11.384, 5.136, 0.499], [4.459, 3.824, 0.08], [14.434, 4.224, 3.457], [7.922, 6.381, 5.734], [7.047, 11.838, 7.9], [14.282, 5.803, 12.785], [8.881, 8.931, 6.506], [2.787, 13.911, 6.413], [9.286, 7.284, 3.096], [9.231, 8.315, 0.058], [9.387, 13.194, 12.904], [5.168, 9.953, 11.931], [0.782, 10.145, 7.46], [3.261, 11.596, 8.104], [3.091, 5.771, 1.671], [11.364, 7.296, 10.05], [12.601, 12.629, 2.349], [5.162, 2.119, 2.261]], "Se": [[2.481, 8.27, 10.835], [7.15, 10.887, 13.365], [10.9, 11.039, 1.359], [9.291, 2.244, 9.918], [14.135, 13.093, 10.161], [12.496, 2.739, 1.236], [13.305, 2.826, 5.371], [11.867, 4.86, 12.415], [13.556, 8.575, 10.699], [4.929, 12.388, 11.03], [1.465, 5.857, 4.928], [2.921, 11.235, 13.742], [5.736, 7.504, 4.805], [0.799, 3.572, 13.83], [11.552, 11.06, 8.248], [10.854, 14.301, 3.605], [10.78, 5.103, 7.427], [9.715, 8.988, 11.098], [2.192, 13.007, 3.846], [0.475, 5.573, 8.851], [4.644, 5.688, 11.647], [5.095, 11.143, 6.285], [2.996, 0.648, 9.406], [1.964, 2.433, 3.274], [10.537, 9.392, 4.479], [6.061, 8.912, 9.552], [13.531, 6.589, 0.711], [7.073, 7.468, 13.362], [7.364, 0.365, 12.787], [11.918, 5.982, 3.811], [14.189, 2.47, 10.23], [0.456, 10.015, 1.857], [0.251, 14.449, 6.873], [7.303, 0.0, 4.748], [7.682, 9.171, 2.036], [8.093, 3.925, 12.973], [1.877, 9.256, 5.297], [11.135, 0.639, 12.392], [7.788, 5.796, 9.467], [6.283, 14.308, 8.299], [5.654, 2.437, 10.367], [14.259, 13.914, 13.977], [5.329, 3.791, 4.234], [13.231, 11.607, 4.741], [3.051, 7.669, 14.36]]}}, "run_times": ["melt and quench on a learned NEP in LAMMPS, and an anneal on PET-MAD-S 1.6, 6 runs (97 to 103 atoms): 699 to 1,122 s each on 4 vCPUs (AMD EPYC, Intel Xeon).", "r²SCAN+rVV10 relaxation in VASP, 6 runs (97 to 103 atoms): 820 to 1,772 s each on 16 vCPUs (AMD EPYC, Intel Xeon).", "r²SCAN response to a field in VASP, 4 runs (97 to 103 atoms): 961 to 1,922 s each on 16 vCPUs (AMD EPYC, Intel Xeon).", "r²SCAN+rVV10 force constants in VASP, 4 runs (97 to 103 atoms): 465 to 779 s each on 16 vCPUs (AMD EPYC).", "r²SCAN+rVV10 elastic constants in VASP, 6 runs (97 to 103 atoms): 582 to 1,053 s each on 16 vCPUs (AMD EPYC, Intel Xeon).", "HSE06 levels in VASP, 4 runs (97 to 103 atoms): 128 to 202 s each on 16 vCPUs (Intel Xeon).", "r²SCAN optical spectrum in VASP, 4 runs (97 to 103 atoms): 528 to 968 s each on 16 vCPUs (AMD EPYC, Intel Xeon)."]}